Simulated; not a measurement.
{"formula": "Sc4AgInGa2", "space_group": "R-3m", "property": "plasma frequency and Fermi velocity", "method": {"name": "r²SCAN", "program": "The DFT code and BoltzTraP2 26.3.1", "known_error": "In our tests on 28 metals, its plasma frequencies missed the measured ones by 13% in the median and were mostly too high, most of all in the magnets Fe and FeSn, at 1.7 and 2.6 times the measured."}, "notes": ["BoltzTraP2 interpolated the bands from 2480 irreducible k-points. The sums over the Fermi surface are at 300 K, without spin–orbit coupling. The plasma frequency is Drude's, unscreened. All electrons are taken to have one mean free path λ, which isn't calculated. Correlations that make electrons heavier are left out."], "structure": {"cell": {"a": 4.828, "c": 23.777}, "sites": [["Sc", "6c", 0, 0, 0.1223], ["Sc", "6c", 0, 0, 0.3729], ["Ag", "3a", 0, 0, 0], ["In", "3b", 0, 0, 0.5], ["Ga", "6c", 0, 0, 0.2522]], "relaxed_in": "r²SCAN", "starting_structure": "a calculated one from the Alexandria database"}, "values": {"plasma_frequency_eV": 2.68, "rms_fermi_velocity_1e5_m_per_s": 2.73, "resistivity_times_mean_free_path_1e-16_ohm_m2": 21.1, "lowest_plasma_frequency_eV": 2.52, "highest_plasma_frequency_eV": 2.75, "resistivity_times_mean_free_path_along_best_axis_1e-16_ohm_m2": 20.2, "resistivity_times_mean_free_path_along_worst_axis_1e-16_ohm_m2": 23.2}, "ground_state": {"method": "r²SCAN", "program": "dft", "energy_above_hull_meV_per_atom": 54, "magnetic_order": "none"}, "notes_on_the_results": {"notes": ["The plasma frequency is 2.75 eV in the ab plane and 2.52 along c, with a root mean square of 2.68. On their own k-mesh, these sums have 0.74 states per eV and atom at the Fermi level.", "The resistivity times λ is 20.2 × 10⁻¹⁶ Ω m² in the ab plane and 23.2 along c, with a harmonic mean of 21.1."]}, "run_times": {"this_property": ["r²SCAN single point with band energies, 2 runs (8 atoms, 256 k-points): 12 s (bands at 58 k-points) and 19 s (bands at 144 k-points) on 4 vCPUs (AMD EPYC).", "r²SCAN single point with band energies, 8 runs (8 atoms, 256 k-points): from 9 s (bands at 320 k-points) to 21 s (bands at 1,240 k-points) on 16 vCPUs (AMD EPYC), summing to 1.9 min.", "BoltzTraP2, band interpolation and Boltzmann transport, 5 runs (8 atoms, 6 bands): from 5 s (58 irreducible k-points) to 50 s (2,480 irreducible k-points) on 4 vCPUs (AMD EPYC), summing to 76 s.", "Together these used 38 vCPU-minutes."]}}